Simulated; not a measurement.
{"series": "Core levels after adsorption of Zr(NMe2)4 on α-cristobalite SiO₂(101)", "what_changes": "how the surface is ended", "about": "These values are gathered from the members' own records, and the series may have further members that aren't given here. A pair of members is compared in the methods that have both. The methods disagree on it if two put it in opposite orders, each by more than any stated margin, and it's otherwise too close to tell if one is within that margin. Signs are counted likewise. A percentage is null where the mean size is within the margin. Agreement between methods doesn't show that they're right.", "quantities": [{"quantity": "Zr 3d5/2 binding energy from the clean face's vacuum level, in eV", "methods_and_checks": ["Plane-wave PAW DFT in VASP 6.6.1, as the difference of total energies with and without a core hole, corrected on a surface for the hole's periodic images. Each functional takes the same structure, which r²SCAN+rVV10 in our DFT code relaxed, mostly from a learned potential's proposal. Each element's binding energies are tied to one measured line, so the functionals' agreement on their size shows little, and it's their changes between members that test them. The runs have a frozen core, and on our test molecules r²SCAN's 2p shifts of Al, Si, P and S were on average 6 to 7% larger than all-electron PySCF's, by up to 0.6 eV, and some metals' were off by as large a share or more. A small shift whose initial- and final-state parts nearly cancel can be off by a larger one. A member with unlike atoms of an element gives the sort that its note names. Unless the quantity names an element, that atom can be of another element from one member to the next, as the one that binds comes first. Outside metals each face has its own zero, its vacuum level, so a change of binding energy between faces includes that of their potentials, and spectra wouldn't show it as it stands. Members can differ in their site and coverage, and their own records have the known errors."], "members": [{"member": "α-cristobalite SiO₂(101) with 4.9 F per nm²", "note": "3d5/2 of Zr in Zr(NMe2)4, bonded to 4 N, and to F of the surface; its sort is unchecked against measurements", "r²SCAN": 186.42, "HSE06": 186.44, "PBEsol": 186.08}, {"member": "α-cristobalite SiO₂(101) with 4.9 single silanols per nm²", "note": "3d5/2 of Zr in Zr(NMe2)4 (which has no bond to the surface), bonded to 4 N; its sort is unchecked against measurements", "r²SCAN": 186.02, "HSE06": 186.04, "PBEsol": 185.71}, {"member": "α-cristobalite SiO₂(101) with 2.4 OSiMe₃ and 2.4 OH per nm²", "note": "3d5/2 of Zr in Zr(NMe2)4 (which has no bond to the surface), bonded to 4 N; its sort is unchecked against measurements", "r²SCAN": 184.58, "HSE06": 184.58, "PBEsol": 184.27}], "agreement": {"margin": 0.1, "all methods": {"on_each_member's_sign": {"agree": 3, "disagree": 0}, "on_each_pair's_order": {"agree": 3, "disagree": 0}}, "HSE06 against r²SCAN": {"on_each_member's_sign": {"agree": 3, "disagree": 0}, "on_each_pair's_order": {"agree": 3, "disagree": 0}, "mean_difference": 0.0133, "mean_absolute_difference_as_percent_of_the_mean_size": 0.0, "mean_absolute_difference_in_changes_between_members_as_percent_of_their_mean_size": 1.1}, "PBEsol against r²SCAN": {"on_each_member's_sign": {"agree": 3, "disagree": 0}, "on_each_pair's_order": {"agree": 3, "disagree": 0}, "mean_difference": -0.32, "mean_absolute_difference_as_percent_of_the_mean_size": 0.2, "mean_absolute_difference_in_changes_between_members_as_percent_of_their_mean_size": 1.6}}}, {"quantity": "shift from free Zr(NMe2)4's Zr bonded to 4 N, in eV", "methods_and_checks": ["Plane-wave PAW DFT in VASP 6.6.1, as the difference of total energies with and without a core hole, corrected on a surface for the hole's periodic images. Each functional takes the same structure, which r²SCAN+rVV10 in our DFT code relaxed, mostly from a learned potential's proposal. Each element's binding energies are tied to one measured line, so the functionals' agreement on their size shows little, and it's their changes between members that test them. The runs have a frozen core, and on our test molecules r²SCAN's 2p shifts of Al, Si, P and S were on average 6 to 7% larger than all-electron PySCF's, by up to 0.6 eV, and some metals' were off by as large a share or more. A small shift whose initial- and final-state parts nearly cancel can be off by a larger one. A member with unlike atoms of an element gives the sort that its note names. Unless the quantity names an element, that atom can be of another element from one member to the next, as the one that binds comes first. Outside metals each face has its own zero, its vacuum level, so a change of binding energy between faces includes that of their potentials, and spectra wouldn't show it as it stands. Members can differ in their site and coverage, and their own records have the known errors."], "members": [{"member": "α-cristobalite SiO₂(101) with 4.9 F per nm²", "note": "3d5/2 of Zr in Zr(NMe2)4, bonded to 4 N, and to F of the surface; counted from free Zr(NMe2)4's Zr bonded to 4 N; its sort is unchecked against measurements", "r²SCAN": 1.2, "HSE06": 1.22, "PBEsol": 1.15}, {"member": "α-cristobalite SiO₂(101) with 4.9 single silanols per nm²", "note": "3d5/2 of Zr in Zr(NMe2)4 (which has no bond to the surface), bonded to 4 N; counted from free Zr(NMe2)4's Zr bonded to 4 N; its sort is unchecked against measurements", "r²SCAN": 0.8, "HSE06": 0.82, "PBEsol": 0.78}, {"member": "α-cristobalite SiO₂(101) with 2.4 OSiMe₃ and 2.4 OH per nm²", "note": "3d5/2 of Zr in Zr(NMe2)4 (which has no bond to the surface), bonded to 4 N; counted from free Zr(NMe2)4's Zr bonded to 4 N; its sort is unchecked against measurements", "r²SCAN": -0.64, "HSE06": -0.64, "PBEsol": -0.66}], "agreement": {"margin": 0.1, "all methods": {"on_each_member's_sign": {"agree": 3, "disagree": 0}, "on_each_pair's_order": {"agree": 3, "disagree": 0}}, "HSE06 against r²SCAN": {"on_each_member's_sign": {"agree": 3, "disagree": 0}, "on_each_pair's_order": {"agree": 3, "disagree": 0}, "mean_difference": 0.0133, "mean_absolute_difference_as_percent_of_the_mean_size": 1.5, "mean_absolute_difference_in_changes_between_members_as_percent_of_their_mean_size": 1.1}, "PBEsol against r²SCAN": {"on_each_member's_sign": {"agree": 3, "disagree": 0}, "on_each_pair's_order": {"agree": 3, "disagree": 0}, "mean_difference": -0.03, "mean_absolute_difference_as_percent_of_the_mean_size": 3.4, "mean_absolute_difference_in_changes_between_members_as_percent_of_their_mean_size": 1.6}}}, {"quantity": "N 1s binding energy from the clean face's vacuum level, in eV", "methods_and_checks": ["Plane-wave PAW DFT in VASP 6.6.1, as the difference of total energies with and without a core hole, corrected on a surface for the hole's periodic images. Each functional takes the same structure, which r²SCAN+rVV10 in our DFT code relaxed, mostly from a learned potential's proposal. Each element's binding energies are tied to one measured line, so the functionals' agreement on their size shows little, and it's their changes between members that test them. The runs have a frozen core, and on our test molecules r²SCAN's 2p shifts of Al, Si, P and S were on average 6 to 7% larger than all-electron PySCF's, by up to 0.6 eV, and some metals' were off by as large a share or more. A small shift whose initial- and final-state parts nearly cancel can be off by a larger one. A member with unlike atoms of an element gives the sort that its note names. Unless the quantity names an element, that atom can be of another element from one member to the next, as the one that binds comes first. Outside metals each face has its own zero, its vacuum level, so a change of binding energy between faces includes that of their potentials, and spectra wouldn't show it as it stands. Members can differ in their site and coverage, and their own records have the known errors."], "members": [{"member": "α-cristobalite SiO₂(101) with 4.9 F per nm²", "note": "1s of N in Zr(NMe2)4, bonded to 2 C and Zr, and to Si of the surface; its sort is unchecked against measurements", "r²SCAN": 405.24, "HSE06": 405.38, "PBEsol": 405.32}, {"member": "α-cristobalite SiO₂(101) with 4.9 single silanols per nm²", "note": "1s of N in Zr(NMe2)4 (which has no bond to the surface), bonded to 2 C and Zr; its sort is unchecked against measurements", "r²SCAN": 403.52, "HSE06": 403.57, "PBEsol": 403.67}, {"member": "α-cristobalite SiO₂(101) with 2.4 OSiMe₃ and 2.4 OH per nm²", "note": "1s of N in Zr(NMe2)4 (which has no bond to the surface), bonded to 2 C and Zr; its sort is unchecked against measurements", "r²SCAN": 402.03, "HSE06": 402.06, "PBEsol": 402.18}], "agreement": {"margin": 0.1, "all methods": {"on_each_member's_sign": {"agree": 3, "disagree": 0}, "on_each_pair's_order": {"agree": 3, "disagree": 0}}, "HSE06 against r²SCAN": {"on_each_member's_sign": {"agree": 3, "disagree": 0}, "on_each_pair's_order": {"agree": 3, "disagree": 0}, "mean_difference": 0.0733, "mean_absolute_difference_as_percent_of_the_mean_size": 0.0, "mean_absolute_difference_in_changes_between_members_as_percent_of_their_mean_size": 3.4}, "PBEsol against r²SCAN": {"on_each_member's_sign": {"agree": 3, "disagree": 0}, "on_each_pair's_order": {"agree": 3, "disagree": 0}, "mean_difference": 0.127, "mean_absolute_difference_as_percent_of_the_mean_size": 0.0, "mean_absolute_difference_in_changes_between_members_as_percent_of_their_mean_size": 2.2}}}, {"quantity": "shift from free Zr(NMe2)4's N bonded to 2 C and Zr, in eV", "methods_and_checks": ["Plane-wave PAW DFT in VASP 6.6.1, as the difference of total energies with and without a core hole, corrected on a surface for the hole's periodic images. Each functional takes the same structure, which r²SCAN+rVV10 in our DFT code relaxed, mostly from a learned potential's proposal. Each element's binding energies are tied to one measured line, so the functionals' agreement on their size shows little, and it's their changes between members that test them. The runs have a frozen core, and on our test molecules r²SCAN's 2p shifts of Al, Si, P and S were on average 6 to 7% larger than all-electron PySCF's, by up to 0.6 eV, and some metals' were off by as large a share or more. A small shift whose initial- and final-state parts nearly cancel can be off by a larger one. A member with unlike atoms of an element gives the sort that its note names. Unless the quantity names an element, that atom can be of another element from one member to the next, as the one that binds comes first. Outside metals each face has its own zero, its vacuum level, so a change of binding energy between faces includes that of their potentials, and spectra wouldn't show it as it stands. Members can differ in their site and coverage, and their own records have the known errors."], "members": [{"member": "α-cristobalite SiO₂(101) with 4.9 F per nm²", "note": "1s of N in Zr(NMe2)4, bonded to 2 C and Zr, and to Si of the surface; counted from free Zr(NMe2)4's N bonded to 2 C and Zr; its sort is unchecked against measurements", "r²SCAN": 2.4, "HSE06": 2.5, "PBEsol": 2.31}, {"member": "α-cristobalite SiO₂(101) with 4.9 single silanols per nm²", "note": "1s of N in Zr(NMe2)4 (which has no bond to the surface), bonded to 2 C and Zr; counted from free Zr(NMe2)4's N bonded to 2 C and Zr; its sort is unchecked against measurements", "r²SCAN": 0.68, "HSE06": 0.69, "PBEsol": 0.66}, {"member": "α-cristobalite SiO₂(101) with 2.4 OSiMe₃ and 2.4 OH per nm²", "note": "1s of N in Zr(NMe2)4 (which has no bond to the surface), bonded to 2 C and Zr; counted from free Zr(NMe2)4's N bonded to 2 C and Zr; its sort is unchecked against measurements", "r²SCAN": -0.81, "HSE06": -0.81, "PBEsol": -0.83}], "agreement": {"margin": 0.1, "all methods": {"on_each_member's_sign": {"agree": 3, "disagree": 0}, "on_each_pair's_order": {"agree": 3, "disagree": 0}}, "HSE06 against r²SCAN": {"on_each_member's_sign": {"agree": 3, "disagree": 0}, "on_each_pair's_order": {"agree": 3, "disagree": 0}, "mean_difference": 0.0367, "mean_absolute_difference_as_percent_of_the_mean_size": 2.8, "mean_absolute_difference_in_changes_between_members_as_percent_of_their_mean_size": 3.1}, "PBEsol against r²SCAN": {"on_each_member's_sign": {"agree": 3, "disagree": 0}, "on_each_pair's_order": {"agree": 3, "disagree": 0}, "mean_difference": -0.0433, "mean_absolute_difference_as_percent_of_the_mean_size": 3.3, "mean_absolute_difference_in_changes_between_members_as_percent_of_their_mean_size": 2.2}}}, {"quantity": "C 1s binding energy from the clean face's vacuum level, in eV", "methods_and_checks": ["Plane-wave PAW DFT in VASP 6.6.1, as the difference of total energies with and without a core hole, corrected on a surface for the hole's periodic images. Each functional takes the same structure, which r²SCAN+rVV10 in our DFT code relaxed, mostly from a learned potential's proposal. Each element's binding energies are tied to one measured line, so the functionals' agreement on their size shows little, and it's their changes between members that test them. The runs have a frozen core, and on our test molecules r²SCAN's 2p shifts of Al, Si, P and S were on average 6 to 7% larger than all-electron PySCF's, by up to 0.6 eV, and some metals' were off by as large a share or more. A small shift whose initial- and final-state parts nearly cancel can be off by a larger one. A member with unlike atoms of an element gives the sort that its note names. Unless the quantity names an element, that atom can be of another element from one member to the next, as the one that binds comes first. Outside metals each face has its own zero, its vacuum level, so a change of binding energy between faces includes that of their potentials, and spectra wouldn't show it as it stands. Members can differ in their site and coverage, and their own records have the known errors."], "members": [{"member": "α-cristobalite SiO₂(101) with 4.9 F per nm²", "note": "1s of C in Zr(NMe2)4, bonded to 3 H and N; its sort is unchecked against measurements", "r²SCAN": 291.41, "HSE06": 291.43, "PBEsol": 291.36}, {"member": "α-cristobalite SiO₂(101) with 4.9 single silanols per nm²", "note": "1s of C in Zr(NMe2)4 (which has no bond to the surface), bonded to 3 H and N; its sort is unchecked against measurements", "r²SCAN": 291.28, "HSE06": 291.32, "PBEsol": 291.21}, {"member": "α-cristobalite SiO₂(101) with 2.4 OSiMe₃ and 2.4 OH per nm²", "note": "1s of C in Zr(NMe2)4 (which has no bond to the surface), bonded to 3 H and N; its sort is unchecked against measurements", "r²SCAN": 290.1, "HSE06": 290.12, "PBEsol": 290.05}], "agreement": {"margin": 0.1, "all methods": {"on_each_member's_sign": {"agree": 3, "disagree": 0}, "on_each_pair's_order": {"agree": 3, "disagree": 0}}, "HSE06 against r²SCAN": {"on_each_member's_sign": {"agree": 3, "disagree": 0}, "on_each_pair's_order": {"agree": 3, "disagree": 0}, "mean_difference": 0.0267, "mean_absolute_difference_as_percent_of_the_mean_size": 0.0, "mean_absolute_difference_in_changes_between_members_as_percent_of_their_mean_size": 1.5}, "PBEsol against r²SCAN": {"on_each_member's_sign": {"agree": 3, "disagree": 0}, "on_each_pair's_order": {"agree": 3, "disagree": 0}, "mean_difference": -0.0567, "mean_absolute_difference_as_percent_of_the_mean_size": 0.0, "mean_absolute_difference_in_changes_between_members_as_percent_of_their_mean_size": 1.5}}}, {"quantity": "shift from free Zr(NMe2)4's C bonded to 3 H and N, in eV", "methods_and_checks": ["Plane-wave PAW DFT in VASP 6.6.1, as the difference of total energies with and without a core hole, corrected on a surface for the hole's periodic images. Each functional takes the same structure, which r²SCAN+rVV10 in our DFT code relaxed, mostly from a learned potential's proposal. Each element's binding energies are tied to one measured line, so the functionals' agreement on their size shows little, and it's their changes between members that test them. The runs have a frozen core, and on our test molecules r²SCAN's 2p shifts of Al, Si, P and S were on average 6 to 7% larger than all-electron PySCF's, by up to 0.6 eV, and some metals' were off by as large a share or more. A small shift whose initial- and final-state parts nearly cancel can be off by a larger one. A member with unlike atoms of an element gives the sort that its note names. Unless the quantity names an element, that atom can be of another element from one member to the next, as the one that binds comes first. Outside metals each face has its own zero, its vacuum level, so a change of binding energy between faces includes that of their potentials, and spectra wouldn't show it as it stands. Members can differ in their site and coverage, and their own records have the known errors."], "members": [{"member": "α-cristobalite SiO₂(101) with 4.9 F per nm²", "note": "1s of C in Zr(NMe2)4, bonded to 3 H and N; counted from free Zr(NMe2)4's C bonded to 3 H and N (the mean of 8 such atoms, at 290.89 eV in r²SCAN, which lie from 290.81 to 290.98); its sort is unchecked against measurements", "r²SCAN": 0.52, "HSE06": 0.51, "PBEsol": 0.49}, {"member": "α-cristobalite SiO₂(101) with 4.9 single silanols per nm²", "note": "1s of C in Zr(NMe2)4 (which has no bond to the surface), bonded to 3 H and N; counted from free Zr(NMe2)4's C bonded to 3 H and N (the mean of 8 such atoms, at 290.89 eV in r²SCAN, which lie from 290.81 to 290.98); its sort is unchecked against measurements", "r²SCAN": 0.39, "HSE06": 0.4, "PBEsol": 0.35}, {"member": "α-cristobalite SiO₂(101) with 2.4 OSiMe₃ and 2.4 OH per nm²", "note": "1s of C in Zr(NMe2)4 (which has no bond to the surface), bonded to 3 H and N; counted from free Zr(NMe2)4's C bonded to 3 H and N (the mean of 8 such atoms, at 290.89 eV in r²SCAN, which lie from 290.81 to 290.98); its sort is unchecked against measurements", "r²SCAN": -0.8, "HSE06": -0.8, "PBEsol": -0.82}], "agreement": {"margin": 0.1, "all methods": {"on_each_member's_sign": {"agree": 3, "disagree": 0}, "on_each_pair's_order": {"agree": 3, "disagree": 0}}, "HSE06 against r²SCAN": {"on_each_member's_sign": {"agree": 3, "disagree": 0}, "on_each_pair's_order": {"agree": 3, "disagree": 0}, "mean_difference": 0.0, "mean_absolute_difference_as_percent_of_the_mean_size": 1.2, "mean_absolute_difference_in_changes_between_members_as_percent_of_their_mean_size": 1.5}, "PBEsol against r²SCAN": {"on_each_member's_sign": {"agree": 3, "disagree": 0}, "on_each_pair's_order": {"agree": 3, "disagree": 0}, "mean_difference": -0.03, "mean_absolute_difference_as_percent_of_the_mean_size": 5.3, "mean_absolute_difference_in_changes_between_members_as_percent_of_their_mean_size": 1.5}}}]}